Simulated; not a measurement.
{"material": "amorphous SiO₂/largely crystalline HfO₂ with an oxide layer of 50% Mo and 50% Tm", "family": "dipole layers between amorphous silica and largely crystalline hafnia", "design": {"dopant": "Mo", "codopant": "Tm", "share": 50}, "added_cations_1e14_per_cm2": {"Mo": 3.63, "Tm": 3.63}, "method": "Learned potentials made this structure. NEP89 quenched the two films, and PET-MAD relaxed them, and then, with every mass set to 25 u, melted the middle of the stack at 5000 K, held it at 3200 K for 4.5 ps, cooled it to 1400 K in 9 ps and then to 100 K, and relaxed it. r²SCAN in our DFT code at 500 eV (PAW, Γ point, dipole correction) then relaxed it for up to 12 steps, towards 0.12 eV/Å. Atoms tagged 0 stayed where the potentials put them, and those tagged 2 moved as one body. The undoped stacks' and crystalline oxides' values were calculated beforehand in our DFT code, with the same PAW files. A threshold shift is the vacuum step of a blank, which is the same stack with a layer of HfO₂, less this stack's. The learned potential is poor for open 4f shells, so it melted Lu in place of Tm, and only the DFT relaxation tells the two apart. There Tm is trivalent, with its 4f electrons held in the core, so their levels are left out of the gap.", "check_against_measurements": "This method missed its check: for six elements, differences between mean shifts were 0.32 V off, where 0.25 was allowed and predicting no change gives 0.44. That supports a large change's direction, and not its size. The other quantities are unchecked. No measured shift was compared for Mo. No measured shift was compared for Tm.", "limits": "There is no silicon channel, gate metal or fixed charge, and the layer was put at the interface by hand. The potentials have no explicit long-range electrostatics. PET-MAD's energies favour large dipoles more than r²SCAN's do, so it probably exaggerates differences between layers. The slab's free faces can set its gap. The melt's height is fixed by an assumed volume for each oxide, which the added thickness mostly repeats.", "note": "This is one small glass. Its step scatters from glass to glass by 0.6 to 1.2 V, depending on the layer, so only the mean of many is a prediction. A state's shares are as our DFT code divides it among the atoms, and another division would give other shares.", "caution": "Some of these results are doubtful; see the notes after them.", "zero_of_the_shifts": "The blank only adds HfO₂ to HfO₂, which should shift nothing, yet its vacuum step lies 0.26 ± 0.05 V from that of the stack with no layer, for an unknown cause. So the zero of these shifts is unsure by about that much, and those from the blank were mostly more negative than the measured ones. This layer's mean shift is negative from the blank and positive from the stack with no layer, so the calculation doesn't show which way it moves a threshold.", "threshold_shift_of_all_cells_V": {"mean": -0.023, "standard_error": 0.073, "cells": 126, "mean_from_the_stack_with_no_layer": 0.239}, "r2SCAN": {"vacuum_step_hafnia_less_silica_eV": -2.575, "slab_gap_eV": 2.193, "highest_filled_state_shares": {"O": 0.95, "Si": 0.04, "Hf": 0.0, "Tm": 0.0, "Mo": 0.0}, "lowest_empty_state_shares": {"O": 0.39, "Si": 0.01, "Hf": 0.04, "Tm": 0.01, "Mo": 0.56}, "threshold_shift_V": 1.473, "largest_force_left_eV_per_angstrom": 0.1, "dopants": {"Mo": {"effective_coordination_number": 3.94, "oxygen_bond_angstrom": 1.772, "share_of_its_oxygens_on_Si": 0.29, "share_of_its_oxygens_on_Hf": 0.29}, "Tm": {"effective_coordination_number": 4.69, "oxygen_bond_angstrom": 2.177, "share_of_its_oxygens_on_Si": 0.45, "share_of_its_oxygens_on_Hf": 0.45}}, "Si_O_Si_bridges": 41, "oxygens_on_one_Si": 14, "O_O_bonds": 0}, "structure_from_the_learned_potentials": {"cell_angstrom": [10.5, 10.5, 30.0], "elements": "O Si O Si O O Si Si O Si O Si O O O O Si O O O O Si Si O O O Si O O O O O Si O O O O Si O O O O Si O O Si Si Si O O O Si O O Si O O O O O O Si Si O O O O O Si Si Si Si O O O O O Hf O Hf O Hf O O O O Hf O O O Hf O O O Hf Hf O O O O O Hf O O O Hf O O O O O Hf Hf Hf Hf Hf Hf O O Hf O O O O Hf Hf O Hf O O Hf O Hf O O O O Hf Hf Hf O O O O O Tm Tm Mo O O O O O O Tm O Mo O Mo O O O Tm O O O O O Mo O", "tags": "11000111100000111010100001100110101010001001010000001100100111111111110012121112111122121221121111122122122212211212212221221212222211112212121111111111111111111111111111", "positions_angstrom": [[5.232, 9.516, 14.324], [4.757, 0.445, 13.555], [5.775, 4.204, 5.564], [0.482, 7.724, 6.208], [7.397, 4.171, 7.574], [2.659, 3.585, 9.961], [5.508, 0.544, 10.547], [3.23, 6.162, 14.482], [5.273, 1.622, 14.583], [7.151, 4.893, 6.128], [1.87, 5.605, 8.443], [2.647, 4.184, 8.453], [4.549, 8.046, 6.466], [10.038, 4.964, 7.439], [7.533, 2.793, 9.613], [6.291, 4.947, 10.269], [6.198, 6.515, 9.902], [0.224, 9.252, 5.663], [7.497, 7.606, 9.759], [6.677, 8.81, 7.578], [5.583, 0.325, 12.167], [1.114, 0.074, 6.116], [10.056, 5.0, 5.808], [2.691, 8.866, 8.369], [0.391, 0.531, 7.484], [1.232, 3.918, 12.252], [2.696, 4.159, 11.483], [0.072, 7.45, 7.783], [1.223, 1.496, 5.335], [2.933, 8.338, 11.007], [0.194, 0.724, 12.341], [8.544, 4.627, 5.304], [2.853, 9.482, 9.867], [0.797, 4.043, 5.328], [9.826, 4.43, 14.289], [3.434, 2.932, 5.619], [6.768, 10.249, 9.822], [5.918, 7.465, 7.097], [4.088, 4.281, 7.718], [10.306, 6.548, 5.326], [4.332, 4.968, 14.842], [8.363, 1.619, 7.669], [0.286, 5.98, 8.464], [6.916, 3.377, 12.228], [2.669, 10.062, 6.169], [6.506, 3.368, 10.707], [9.507, 0.617, 8.292], [7.537, 9.067, 8.924], [5.611, 6.534, 8.389], [2.092, 7.518, 6.156], [8.942, 9.605, 8.396], [4.738, 3.371, 6.522], [8.431, 6.802, 12.268], [9.827, 1.038, 9.825], [7.131, 2.637, 8.059], [1.788, 3.089, 7.581], [9.714, 2.455, 16.001], [5.706, 2.26, 7.292], [6.842, 6.506, 6.16], [3.192, 0.388, 13.389], [5.368, 2.168, 10.394], [8.923, 3.825, 15.511], [3.7, 7.077, 11.629], [5.213, 7.142, 11.033], [3.869, 3.592, 12.397], [4.176, 10.396, 9.906], [3.729, 7.104, 13.267], [1.55, 10.33, 10.232], [0.095, 0.094, 10.893], [0.899, 4.2, 13.821], [1.808, 2.898, 5.944], [3.081, 8.616, 6.803], [2.114, 0.127, 21.048], [2.072, 8.985, 24.692], [9.152, 2.679, 20.558], [5.572, 8.983, 24.688], [5.643, 7.945, 20.831], [0.391, 6.51, 20.595], [0.026, 5.601, 18.902], [3.823, 2.586, 24.254], [0.32, 10.448, 19.221], [3.753, 1.583, 20.615], [9.268, 9.34, 17.289], [4.931, 3.331, 17.449], [3.825, 4.055, 22.864], [7.324, 4.054, 22.873], [5.774, 4.333, 19.103], [2.081, 6.542, 24.637], [3.853, 0.267, 19.088], [0.322, 4.058, 22.876], [7.322, 2.581, 24.259], [5.41, 9.416, 17.211], [5.619, 0.206, 21.018], [9.072, 6.541, 24.644], [3.77, 6.685, 20.521], [0.409, 1.538, 20.523], [3.912, 5.348, 18.996], [2.126, 3.971, 16.964], [1.464, 8.574, 17.56], [2.076, 3.734, 24.684], [7.326, 1.329, 22.673], [5.539, 9.371, 19.395], [3.831, 6.583, 22.678], [0.315, 1.332, 22.678], [9.087, 5.362, 21.058], [5.575, 5.172, 23.161], [0.32, 9.304, 22.879], [7.325, 6.582, 22.682], [7.373, 2.933, 18.65], [3.821, 9.303, 22.872], [9.07, 3.732, 24.692], [9.181, 4.177, 19.127], [3.968, 5.21, 16.93], [3.824, 7.834, 24.265], [2.233, 9.464, 19.272], [0.322, 7.837, 24.272], [9.072, 5.173, 23.168], [2.11, 5.496, 21.09], [5.574, 1.289, 24.624], [7.323, 7.834, 24.269], [3.821, 1.328, 22.673], [8.928, 0.204, 21.009], [7.325, 9.301, 22.874], [5.574, 6.539, 24.638], [8.923, 9.544, 19.334], [0.321, 2.585, 24.262], [5.453, 2.726, 20.381], [5.573, 10.417, 23.155], [0.324, 6.584, 22.687], [9.07, 8.984, 24.696], [2.071, 10.42, 23.161], [5.57, 3.731, 24.685], [7.381, 6.855, 20.625], [0.51, 9.498, 14.937], [3.187, 6.817, 15.968], [9.259, 7.923, 20.475], [2.071, 1.293, 24.629], [9.071, 10.421, 23.162], [7.295, 1.625, 20.49], [2.076, 5.174, 23.162], [3.88, 8.199, 19.097], [9.069, 1.29, 24.635], [2.084, 2.581, 20.365], [5.639, 5.438, 20.939], [1.344, 2.864, 14.689], [1.32, 0.784, 13.994], [7.786, 6.549, 17.198], [0.117, 8.586, 16.387], [0.562, 7.189, 12.44], [8.875, 4.683, 16.913], [7.246, 0.246, 19.003], [2.9, 5.753, 11.218], [9.959, 7.024, 16.073], [1.845, 7.926, 20.456], [5.506, 3.546, 13.683], [0.144, 2.71, 18.449], [9.772, 7.311, 11.366], [9.763, 9.14, 10.976], [6.334, 9.363, 15.732], [1.778, 5.483, 14.243], [1.72, 1.122, 16.679], [7.366, 0.262, 15.856], [6.507, 2.178, 16.666], [7.539, 5.479, 19.125], [7.302, 8.136, 18.869], [7.248, 7.88, 15.583], [5.852, 5.754, 17.271], [10.168, 6.08, 9.954], [0.968, 2.652, 16.793], [7.364, 3.47, 15.213]]}, "structure_after_r2SCAN": {"cell_angstrom": [10.5, 10.5, 30.0], "elements": "O Si O Si O O Si Si O Si O Si O O O O Si O O O O Si Si O O O Si O O O O O Si O O O O Si O O O O Si O O Si Si Si O O O Si O O Si O O O O O O Si Si O O O O O Si Si Si Si O O O O O Hf O Hf O Hf O O O O Hf O O O Hf O O O Hf Hf O O O O O Hf O O O Hf O O O O O Hf Hf Hf Hf Hf Hf O O Hf O O O O Hf Hf O Hf O O Hf O Hf O O O O Hf Hf Hf O O O O O Tm Tm Mo O O O O O O Tm O Mo O Mo O O O Tm O O O O O Mo O", "tags": "11000111100000111010100001100110101010001001010000001100100111111111110012121112111122121221121111122122122212211212212221221212222211112212121111111111111111111111111111", "positions_angstrom": [[5.55, 9.319, 14.154], [4.944, 0.269, 13.556], [5.775, 4.204, 5.564], [0.482, 7.724, 6.208], [7.397, 4.171, 7.574], [2.748, 3.554, 9.943], [5.539, 0.555, 10.524], [3.458, 6.101, 14.464], [5.486, 1.369, 14.657], [7.151, 4.893, 6.128], [1.87, 5.605, 8.443], [2.647, 4.184, 8.453], [4.549, 8.046, 6.466], [10.038, 4.964, 7.439], [7.575, 2.813, 9.603], [6.302, 4.961, 10.296], [6.23, 6.525, 9.889], [0.224, 9.252, 5.663], [7.53, 7.602, 9.742], [6.677, 8.81, 7.578], [5.705, 0.383, 12.143], [1.114, 0.074, 6.116], [10.056, 5.0, 5.808], [2.691, 8.866, 8.369], [0.391, 0.531, 7.484], [1.417, 3.853, 12.229], [2.883, 4.074, 11.47], [0.072, 7.45, 7.783], [1.223, 1.496, 5.335], [2.94, 8.265, 10.986], [0.236, 0.694, 12.339], [8.544, 4.627, 5.304], [2.874, 9.445, 9.872], [0.797, 4.043, 5.328], [10.06, 4.254, 14.237], [3.434, 2.932, 5.619], [6.786, 10.252, 9.809], [5.918, 7.465, 7.097], [4.088, 4.281, 7.718], [10.306, 6.548, 5.326], [4.603, 4.913, 14.724], [8.363, 1.619, 7.669], [0.286, 5.98, 8.464], [7.014, 3.338, 12.195], [2.669, 10.062, 6.169], [6.542, 3.375, 10.687], [9.507, 0.617, 8.292], [7.537, 9.067, 8.924], [5.611, 6.534, 8.389], [2.092, 7.518, 6.156], [8.942, 9.605, 8.396], [4.738, 3.371, 6.522], [8.432, 6.81, 12.274], [9.837, 1.009, 9.835], [7.131, 2.637, 8.059], [1.788, 3.089, 7.581], [10.131, 2.264, 15.956], [5.706, 2.26, 7.292], [6.842, 6.506, 6.16], [3.376, 0.202, 13.428], [5.405, 2.174, 10.348], [9.244, 3.582, 15.491], [3.79, 7.067, 11.632], [5.287, 7.208, 11.023], [4.02, 3.441, 12.396], [4.194, 10.366, 9.965], [3.84, 7.116, 13.272], [1.581, 10.301, 10.252], [0.118, 0.06, 10.885], [1.135, 4.15, 13.785], [1.808, 2.898, 5.944], [3.081, 8.616, 6.803], [2.703, 0.12, 20.854], [2.659, 8.993, 24.502], [9.712, 2.684, 20.44], [6.159, 8.991, 24.498], [6.215, 7.961, 20.621], [0.974, 6.496, 20.39], [0.645, 5.506, 18.739], [4.41, 2.594, 24.064], [0.89, 10.432, 19.055], [4.311, 1.592, 20.424], [9.828, 9.465, 17.063], [5.413, 3.208, 17.39], [4.412, 4.063, 22.673], [7.912, 4.062, 22.682], [6.334, 4.331, 18.933], [2.668, 6.55, 24.446], [4.418, 0.292, 18.888], [0.909, 4.066, 22.685], [7.909, 2.589, 24.068], [6.108, 9.891, 16.987], [6.211, 0.191, 20.819], [9.659, 6.549, 24.453], [4.338, 6.718, 20.324], [0.968, 1.539, 20.332], [4.45, 5.346, 18.863], [2.663, 3.774, 16.894], [1.945, 8.547, 17.415], [2.663, 3.742, 24.494], [7.914, 1.337, 22.482], [6.112, 9.398, 19.174], [4.418, 6.592, 22.487], [0.902, 1.34, 22.487], [9.662, 5.381, 20.873], [6.162, 5.181, 22.97], [0.907, 9.312, 22.688], [7.912, 6.59, 22.491], [7.895, 2.925, 18.569], [4.408, 9.312, 22.681], [9.658, 3.741, 24.502], [9.729, 4.158, 18.973], [4.393, 5.077, 16.829], [4.411, 7.843, 24.074], [2.803, 9.47, 19.057], [0.909, 7.845, 24.081], [9.66, 5.182, 22.977], [2.693, 5.511, 20.916], [6.161, 1.298, 24.434], [7.91, 7.842, 24.078], [4.408, 1.337, 22.482], [9.486, 0.186, 20.812], [7.912, 9.309, 22.683], [6.161, 6.548, 24.447], [9.489, 9.566, 19.116], [0.908, 2.594, 24.072], [6.003, 2.73, 20.265], [6.16, 10.425, 22.964], [0.912, 6.592, 22.496], [9.658, 8.993, 24.506], [2.658, 10.429, 22.97], [6.157, 3.74, 24.494], [7.951, 6.874, 20.426], [0.951, 9.279, 14.716], [3.484, 6.676, 15.982], [9.85, 7.915, 20.2], [2.658, 1.302, 24.438], [9.658, 10.429, 22.971], [7.859, 1.644, 20.328], [2.663, 5.182, 22.972], [4.477, 8.224, 18.853], [9.656, 1.299, 24.445], [2.641, 2.584, 20.195], [6.23, 5.449, 20.76], [1.682, 2.834, 14.642], [1.488, 0.731, 13.909], [8.245, 6.472, 16.982], [0.597, 8.514, 16.246], [0.583, 7.044, 12.451], [9.326, 4.55, 16.815], [7.825, 0.315, 18.775], [3.111, 5.669, 11.263], [10.338, 6.962, 16.094], [2.446, 7.916, 20.233], [5.676, 3.327, 13.709], [0.633, 2.631, 18.334], [9.798, 7.264, 11.382], [9.823, 9.094, 11.004], [6.836, 9.416, 15.42], [1.998, 5.425, 14.253], [2.146, 0.97, 16.538], [7.956, 0.206, 15.208], [6.853, 1.813, 16.734], [8.093, 5.504, 18.943], [7.846, 8.166, 18.65], [7.648, 7.876, 15.459], [6.33, 5.603, 17.094], [10.156, 6.064, 9.951], [1.438, 2.523, 16.659], [7.695, 3.168, 15.276]]}, "notes_on_the_results": {"known_limit": "Where our DFT code holds a lanthanide's 4f shell in the core, it uses pslibrary's PAW files with an added f projector. That projector was set by agreement with VASP, so a repeat in VASP isn't wholly independent. "}, "run_times": ["melt and quench of 2 cells with the learned potential PET-MAD, 64 runs (170 atoms): 2,460 to 6,256 s each on 4 vCPUs (AMD EPYC, Intel Xeon).", "r²SCAN relaxation in our DFT code, 127 runs (170 atoms): 142 to 1,276 s each on 16 vCPUs (AMD EPYC, Intel Xeon).", "HSE06 single point in our DFT code, 4 runs (170 atoms): 620 to 1,234 s each on 16 vCPUs (AMD EPYC, Intel Xeon)."]}